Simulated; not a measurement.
{"formula": "Pb2UO2(PO4)2", "space_group": "P-1", "property": "elastic stiffness", "method": {"name": "r²SCAN, from the stresses under strains of about 1% with the atoms relaxed, at 0 K", "program": "dft", "known_error": "In our tests of r²SCAN on semiconductors and insulators without moments, the bulk modulus was typically 6% from the measured one (167 crystals), and the shear modulus 4%, mostly too high (57)."}, "notes": ["The constants are the independent ones, in Voigt's notation, with x along a and y in the plane of a and b.", "The first three moduli are a polycrystal's, as Hill's means of Reuss's and Voigt's bounds, and they give the sound speeds and the Debye temperature. The hydrostatic bulk modulus is a single crystal's, in the limit of zero pressure. The minimum conductivity is Cahill's estimate of what vibrations alone would carry in the same solid fully disordered, at high temperature, and isn't the crystal's.", "An elastically stable crystal can still have unstable vibrations.", "The values leave out spin–orbit coupling.", "The remaining notes are on the crystal's structure and ground state.", "Where empty 5f levels set the gap, that in r²SCAN can be far narrower than a hybrid functional's, and we haven't tested it against measurement.", "With spin–orbit coupling a gap in r²SCAN is usually too narrow, so it needn't be nearer the real one than the gap without."], "caution": "Some of these results are doubtful; see the notes after them.", "structure": {"cell": {"a": 6.682, "b": 6.873, "c": 10.485, "alpha": 86.09, "beta": 78.15, "gamma": 81.61}, "sites": [["Pb", "2i", 0.233, 0.45, 0.2274], ["Pb", "2i", 0.2259, 0.7993, 0.548], ["U", "2i", 0.3856, 0.1164, 0.8395], ["P", "2i", 0.1329, 0.9663, 0.1823], ["P", "2i", 0.2208, 0.3165, 0.5501], ["O", "2i", 0.0345, 0.1399, 0.851], ["O", "2i", 0.0436, 0.1601, 0.2475], ["O", "2i", 0.0923, 0.1637, 0.5205], ["O", "2i", 0.0876, 0.4829, 0.6329], ["O", "2i", 0.2651, 0.8273, 0.2659], ["O", "2i", 0.2993, 0.0046, 0.0587], ["O", "2i", 0.3371, 0.413, 0.425], ["O", "2i", 0.3569, 0.3631, 0.8921], ["O", "2i", 0.3811, 0.2048, 0.6258], ["O", "2i", 0.4272, 0.8662, 0.7881]], "relaxed_in": "r²SCAN", "starting_structure": "a measured one from the Crystallography Open Database"}, "values": {"bulk_modulus_GPa": 44.6, "shear_modulus_GPa": 23.4, "young_modulus_GPa": 59.8, "poisson_ratio": 0.28, "elastically_stable": true, "elastic_constants_GPa": {"C11": 135, "C12": 14.2, "C13": 29.8, "C22": 81.3, "C23": 19.2, "C33": 75.2, "C44": 14.8, "C55": 30.1, "C66": 17.4, "C14": -2.9, "C15": -2.9, "C16": -4.6, "C24": 5.1, "C25": -4.5, "C26": 9.1, "C34": -4.9, "C35": -4.8, "C36": -2.4, "C45": -4.0, "C46": -3.4, "C56": -4.0}, "density_g_per_cm3": 6.23, "hydrostatic_bulk_modulus_GPa": 42.8, "bulk_modulus_bounds_GPa": [42.8, 46.4], "shear_modulus_bounds_GPa": [19.2, 27.7], "universal_anisotropy_index": 2.3, "bulk_over_shear_modulus": 1.9, "young_moduli_along_x_y_z_GPa": [120, 64.9, 60.4], "linear_compressibilities_along_x_y_z_per_TPa": [4.39, 9.62, 9.34], "longitudinal_sound_speed_km_per_s": 3.49, "transverse_sound_speed_km_per_s": 1.94, "mean_sound_speed_km_per_s": 2.16, "debye_temperature_K": 258, "minimum_lattice_thermal_conductivity_W_per_m_K": 0.66}, "measured": ["Measured: density 6.29 g/cm³ (anhydrous form of parsonsite).", "Measured: density 6.29 g/cm³ (anhydrous parsonite)."], "ground_state": {"method": "r²SCAN", "program": "dft", "energy_above_hull_meV_per_atom": 0, "magnetic_order": "none"}, "notes_on_the_results": {"notes": ["The crystal is so anisotropic that its polycrystal's shear modulus, and what follows from that, is only a rough guide."]}, "run_times": {"this_property": ["r²SCAN relaxation in a fixed cell for the elastic constants, 13 runs (30 atoms, 48 k-points): from 2.1 min to 6.8 min (both of those: 7 steps) on 4 vCPUs, summing to 56 min."]}}